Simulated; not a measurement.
{"formula": "Sr2Zn4AlSi3", "space_group": "P-4m2", "property": "optical response and colour of a metal", "method": {"name": "r²SCAN", "program": "dft", "known_error": "In our tests on 21 metals, its reflectance near 633 nm missed the measured one by 4 percentage points in the median, but by 19 to 28 in copper, TiN and AuAl₂, and in an earlier test by 38 in VN."}, "notes": ["The spectrum is that of independent particles, without local fields or spin–orbit coupling. The free electrons' damping isn't calculated, but taken as 0.1 eV. The transitions between bands are smeared by 0.1 eV, and their lifetimes, which would smooth peaks and dips, are left out.", "A reflectance is a flat surface's at normal incidence, and the colour is that of its mirror reflection in daylight. They and ε are means over polarisations. The film is free-standing and has that mean ε, and the sunlight is AM1.5G. The sphere is far smaller than the wavelength, and a value for a range is a mean over photon energy.", "The lowest plasmon is taken as the first energy at which ε₁ rises through zero with an ε₂ under 2, or under 5 if that zero is sharp. The strongest peak of energy loss can lie far higher. Over 8 eV ε₁ often grazes zero, so the plasmon can be many eV wide, and another zero could have counted. Its energy hasn't been tested against measurement."], "values": {"unscreened_plasma_energy_of_free_electrons_eV": 4.23, "least_unscreened_plasma_energy_over_polarisations_eV": 1.49, "polarisation_of_plasmon_and_onset": "across c", "lowest_plasmon_eV": 13.53, "interband_onset_eV": null, "reflectance_percent": {"450 nm": 56, "550 nm": 50, "633 nm": 46, "650 nm": 44}, "permittivity_at_633_nm": {"ε1": 15, "ε2": 18}, "interband_ε2": {"0.5 eV": 26, "0.75 eV": 19, "1 eV": 15, "1.25 eV": 11, "1.5 eV": 11, "2 eV": 19, "3 eV": 22, "5 eV": 6.7}, "colour_CIELAB": {"L*": 76, "a*": 0, "b*": -5, "C*": 5}, "sunlight_absorbed_by_an_opaque_piece_percent": 47, "daylight_through_a_10_nm_film_percent": 21, "width_of_hyperbolic_range_eV": 0.23, "absorption_of_a_small_sphere_in_water_um2_per_um3": {"400 to 700 nm": 9.5, "700 to 1350 nm": 7.6}, "mean_interband_ε2_from_800_to_2500_nm": 15}, "structure": {"cell": {"a": 4.236, "c": 10.713}, "sites": [["Sr", "2g", 0, 0.5, 0.2431], ["Zn", "1a", 0, 0, 0], ["Zn", "1b", 0.5, 0.5, 0], ["Zn", "2g", 0, 0.5, 0.6387], ["Al", "1c", 0.5, 0.5, 0.5], ["Si", "1d", 0, 0, 0.5], ["Si", "2g", 0, 0.5, 0.8683]], "relaxed_in": "r²SCAN", "starting_structure": "a calculated one from the Alexandria database"}, "ground_state": {"method": "r²SCAN", "program": "dft", "energy_above_hull_meV_per_atom": 17, "magnetic_order": "none"}, "notes_on_the_results": {"notes": ["The free electrons' plasma energy is 4.23 eV (5.1 across c and 1.5 along c). The plasmon is given for light polarised across c, where the crystal conducts best. That polarisation's ε₁ first rises through zero at 1.45 eV, but with an ε₂ of 9.9 that is too damped to count as a plasmon. The lowest zero that is sharp, or has little loss, is the plasmon at 13.53 eV.", "Up to 8 eV, the mean ε₂ of the transitions between bands has a local peak of 25 at 2.7 eV. For light polarised across c, the ε₂ of the transitions between bands is already over 1 at 0.3 eV, the lowest energy that is looked at, so no onset is given. A clear window, in which it stays under 1 just above the plasmon, is looked for only where the plasmon lies under 5 eV.", "At 633 nm, depending on the polarisation, it reflects 43% across c and 53% along c, a contrast of 10 points.", "Between 0.5 and 5 eV, a small sphere of it in water absorbs with its most prominent peak at 1.40 eV, where its cross-section for each volume is 11 μm² per μm³ and ε is −1.3 + 10i for the polarisation that absorbs most. By 5 eV that cross-section has risen further, to 67. The sphere's plasmon needs ε₁ near −3.5 and a small ε₂.", "From 0.39 eV to 0.62 eV the crystal is hyperbolic: ε₁ is negative for one polarisation and positive for another, and in both larger in size than ε₂. The loss matters least at 0.48 eV, where ε is −115 + 56i across c and 26 + 17i along c. Its lower end is set by the positive ε₁, and just beyond it ε is 16 + 17i along c. Its upper end is set by the positive ε₁, and just beyond it ε is 25 + 25i along c."]}, "run_times": {"this_property": ["r²SCAN single point with independent-particle optics (10 atoms, 300 k-points, 75-point k-mesh for the optics, 108 bands, k·p interpolation between the k-points): 54 s on 4 vCPUs (AMD EPYC)."]}}